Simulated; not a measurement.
{"material": "LuPd2In", "space_group": "Fm-3m (225)", "method": "Plane-wave PAW DFT in our DFT code, on a perfect, fully ordered crystal, which may really be disordered, or stable only at another pressure or temperature. The main method, r²SCAN, relaxed it at 0 K within its space group, and searched its primitive cell for a lower electronic or magnetic state. Its Fermi surface is in r²SCAN, PBEsol, LAK (the meta-GGA of Lebeda, Aschebrock and Kümmel), HSE06 and r²SCAN with spin–orbit coupling, all from that structure and any moments, with no further search. Spin–orbit coupling is left out unless it's named. The interpolated bands were cut into sheets at a row of energies, for a thermal mean at 295 K, and Chambers's formula was summed over the electrons' semiclassical orbits on them, without magnetic breakdown. Except in any section on phonons, the scattering isn't calculated. Every state is assumed to have either the same mean free path λ or the same relaxation time, whose size then cancels from the weak-field Hall coefficient.", "definitions": "The Hall tensor R is that of E = (R B) × J, and is negative for electrons. Its mean is a third of its trace. The Hall density is 1/|eR|, from that mean, and counts the carriers only for a single round pocket. ρλ is the resistivity times an equal path, and its mean is that of the mean conductivity. The Hall mobility is the size of the mean R over the mean resistivity, so in an anisotropic metal it mixes directions. It's left out where the anisotropy is extreme, or puts it above the mobility for every choice of axes. The ballistic conductance is per area of the named plane. x lies along a, y in the plane of a and b, and z at right angles to both.", "tests": "Our tests, as shares of a Hall tensor's largest component (or of 0.5e-10 m³/C, if that is more), for assumed scattering: in the main method, finer meshes and sheets moved about 4,000 metals' tensors at 0 K by a median 0.3%, about one in 100 by over 10%, and the worst by 56%. Our own sum over the triangles stands in for the orbits where the usual sheets failed, where ρλ differs over tenfold between directions, or where the tensors at 0 and 295 K lie very far apart. In PBEsol, VASP with BoltzTraP2 repeated 131 cells of up to 8 atoms within a median 2.5% for equal paths and 5% for equal times, though a tenth were over about 20% off, and the worst 73%. The finer settings moved the mean transverse magnetoresistance at 100 T nm by a median 0.3% of itself and up to 20%, where it's over 0.001%. HSE06's k-mesh is twice as coarse as the others', and neither it nor the phonons' meshes were tested.", "lab_check": "Our Hall coefficients missed their lab check, which was fixed beforehand for equal paths. In 15 nonmagnetic compounds at room temperature, two of them silicides and none an aluminide, the main method's differed from the measured ones by a median 59%, with one sign wrong, and 5 of 14 elements' signs were wrong too. For equal times the compounds' differed by 57%, with no sign wrong. With the phonons' own scattering they differed by 39%, with no sign wrong, in the 14 that gave a value. Most of the measurements are of films or were read off figures, and three doubtful ones were left out. Other studies of three of our worst misses, which we looked for only afterwards, differ from those used by up to tenfold and lie nearer to ours, so these figures may overstate our errors up to twofold.", "series": ["Crystals in Fm-3m with 1 In, 2 Pd and 1 X in the primitive cell: Hall coefficients", "Crystals in Fm-3m with 1 In, 1 Lu and 2 X in the primitive cell: Hall coefficients"], "doubts": ["Some of these results are doubtful; see the notes after them."], "with_the_phonons'_scattering": {"method": "The linearised Boltzmann equation was solved at 295 K, at each functional's own 0 K lattice and without spin–orbit coupling, with harmonic phonons and their couplings from density-functional perturbation theory. It leaves out thermal expansion, anharmonicity, defects and all other scattering. The mean free path is ρλ over the resistivity, averaged over three axes.", "doubts": ["Some of these results are doubtful; see the notes after them."], "by_method": {"r²SCAN": {"Hall_coefficient_1e-10_m3_C": 0.137, "resistivity_uohm_cm": 15.1, "mean_free_path_nm": 6.68, "Hall_mobility_cm2_V_s": 0.91, "cell_lengths_A": [6.663, 6.663, 6.663]}, "PBEsol": {"Hall_coefficient_1e-10_m3_C": 0.223, "resistivity_uohm_cm": 15.8, "mean_free_path_nm": 6.32, "Hall_mobility_cm2_V_s": 1.4, "cell_lengths_A": [6.615, 6.615, 6.615]}, "RPBE": {"Hall_coefficient_1e-10_m3_C": -0.094, "resistivity_uohm_cm": 15.1, "mean_free_path_nm": 6.85, "Hall_mobility_cm2_V_s": 0.63, "cell_lengths_A": [6.798, 6.798, 6.798]}}, "the_resistivity's_lab_check": "This method missed its lab check. At room temperature the main method differed from the measured phonon-limited resistivities of 10 compounds by a factor of 1.6 on average (7 too low). Studies of one compound can differ by 70%. It differed from 16 less certain values, most of which include defects' resistance, by a factor of 1.9 on average (15 too low).", "notes_on_the_results": {"doubts": ["In r²SCAN and RPBE the program puts the Hall tensor's numerical error at over 5%.", "With the phonons' scattering, the methods disagree on the mean Hall coefficient's sign."]}}, "Hall_coefficient_at_295_K_for_assumed_scattering_1e-10_m3_C": {"r²SCAN": {"equal_mean_free_paths": 0.857, "equal_relaxation_times": 0.032}, "PBEsol": {"equal_mean_free_paths": 0.867, "equal_relaxation_times": 0.001}, "LAK": {"equal_mean_free_paths": 0.864, "equal_relaxation_times": 0.053}, "HSE06": {"equal_mean_free_paths": 0.81, "equal_relaxation_times": -0.028}, "r²SCAN with spin–orbit coupling": {"equal_mean_free_paths": 0.857, "equal_relaxation_times": 0.054}}, "its_mean_for_equal_paths": {"sign": "All 5 methods with a value have it positive, though they share that assumption.", "range_across_methods_1e-10_m3_C": 0.057, "as_percent_of_their_mean_size": 6.7}, "by_band_in_r²SCAN_for_equal_paths": {"about": "The bands near the Fermi level, upwards in energy, but for those with next to no part. Two that a screw axis sticks together on a face of the zone count as one.", "bands": [{"percent_of_the_conductivity": 5.5, "part_of_the_mean_Hall_coefficient_1e-10_m3_C": 0.388}, {"percent_of_the_conductivity": 52.3, "part_of_the_mean_Hall_coefficient_1e-10_m3_C": 1.12}, {"percent_of_the_conductivity": 42.2, "part_of_the_mean_Hall_coefficient_1e-10_m3_C": -0.646}]}, "magnetoresistance": {"about": "The rise of the resistivity in a field, in % and to no finer than 0.001, for equal paths. It depends only on the field times the path. A mean is over fields and currents along x, y and z. These values have no lab check.", "transverse_mean": {"r²SCAN": {"100 T nm": 1.1, "1000 T nm": 31.0}, "PBEsol": {"100 T nm": 1.1, "1000 T nm": 32.0}, "LAK": {"100 T nm": 1.0, "1000 T nm": 30.0}, "HSE06": {"100 T nm": 1.1, "1000 T nm": 30.0}, "r²SCAN with spin–orbit coupling": {"100 T nm": 1.0, "1000 T nm": 31.0}}, "longitudinal_mean": {"r²SCAN": {"100 T nm": 0.39, "1000 T nm": 10.0}, "PBEsol": {"100 T nm": 0.4, "1000 T nm": 10.0}, "LAK": {"100 T nm": 0.36, "1000 T nm": 9.7}, "HSE06": {"100 T nm": 0.37, "1000 T nm": 10.0}, "r²SCAN with spin–orbit coupling": {"100 T nm": 0.34, "1000 T nm": 10.0}}}, "Fermi_surface": {"r²SCAN": {"rho_lambda_1e-16_ohm_m2": 10.1, "mean_speed_1e5_m_s": 8.16, "ballistic_conductance_1e15_S_m2": {"(001)": 0.7, "(110)": 0.745, "(111)": 0.788}}, "PBEsol": {"rho_lambda_1e-16_ohm_m2": 10.1, "mean_speed_1e5_m_s": 7.73, "ballistic_conductance_1e15_S_m2": {"(001)": 0.7, "(110)": 0.748, "(111)": 0.791}}, "LAK": {"rho_lambda_1e-16_ohm_m2": 10.1, "mean_speed_1e5_m_s": 8.09, "ballistic_conductance_1e15_S_m2": {"(001)": 0.699, "(110)": 0.745, "(111)": 0.789}}, "HSE06": {"rho_lambda_1e-16_ohm_m2": 10.0, "mean_speed_1e5_m_s": 9.36, "ballistic_conductance_1e15_S_m2": {"(001)": 0.709, "(110)": 0.749, "(111)": 0.791}}, "r²SCAN with spin–orbit coupling": {"rho_lambda_1e-16_ohm_m2": 10.2, "mean_speed_1e5_m_s": 8.07, "ballistic_conductance_1e15_S_m2": {"(001)": 0.695, "(110)": 0.739, "(111)": 0.781}}}, "at_0_K": {"Hall_coefficient_1e-10_m3_C": {"r²SCAN": {"equal_mean_free_paths": 0.856, "equal_relaxation_times": 0.034}}, "largest_change_of_a_component_with_finer_meshes_and_sheets_in_r²SCAN": {"equal_mean_free_paths": {"1e-10_m3_C": 0.002, "percent_of_the_largest_component": 0.2}, "equal_relaxation_times": {"1e-10_m3_C": 0.003, "percent_of_the_largest_component": 9.0}}}, "copper_calculated_likewise": {"Hall_coefficient_at_295_K_1e-10_m3_C": {"with_the_phonons'_scattering": {"r²SCAN": -0.399, "PBEsol": -0.389, "RPBE": -0.477}, "equal_mean_free_paths": {"r²SCAN": -0.357, "PBEsol": -0.358, "LAK": -0.35, "HSE06": -0.375}, "equal_relaxation_times": {"r²SCAN": -0.452, "PBEsol": -0.453, "LAK": -0.444, "HSE06": -0.472}}, "transverse_magnetoresistance_at_100_T_nm_percent": {"r²SCAN": 0.027, "PBEsol": 0.027, "LAK": 0.027, "HSE06": 0.028}}, "structure_in_r²SCAN": {"conventional_cell": {"lengths_A": [6.6634, 6.6634, 6.6634], "angles_deg": [90.0, 90.0, 90.0]}, "primitive_vectors_A": [[0.0, 3.3317, 3.3317], [3.3317, 0.0, 3.3317], [3.3317, 3.3317, 0.0]], "fractional_sites": [["Lu", 0.0, 0.0, 0.0], ["Pd", 0.25, 0.25, 0.25], ["Pd", 0.75, 0.75, 0.75], ["In", 0.5, 0.5, 0.5]]}, "notes_on_the_results": {"doubts": ["In HSE06 the program warned of a possible lower state, with a gap or unpaired spins, though true metals can get that warning too. None was searched for.", "The mean Hall coefficient's sign depends on the scattering: r²SCAN's for equal paths is the opposite of that for the phonons' own scattering in RPBE, and so may be wrong."]}, "run_times": ["r²SCAN relaxation of the crystal, with a search for lower electronic states, in our DFT code (4 atoms): 28 s on 32 vCPUs (AMD EPYC).", "r²SCAN Fermi sheets at 295 K, with their orbits in a magnetic field, in our DFT code (4 atoms): 472 s on 16 vCPUs (AMD EPYC 9755).", "r²SCAN Fermi sheets at 0 K, with their orbits in a magnetic field, in our DFT code, 2 runs (4 atoms): 18 to 35 s each on 16 vCPUs (AMD EPYC, Intel Xeon).", "PBEsol Fermi sheets at 295 K, with their orbits in a magnetic field, in our DFT code (4 atoms): 68 s on 16 vCPUs (AMD EPYC 9R45).", "LAK Fermi sheets at 295 K, with their orbits in a magnetic field, in our DFT code (4 atoms): 216 s on 16 vCPUs (AMD EPYC 9755).", "HSE06 Fermi sheets at 295 K, with their orbits in a magnetic field, in our DFT code (4 atoms): 217 s on 16 vCPUs (AMD EPYC 9755).", "r²SCAN with spin–orbit coupling Fermi sheets at 295 K, with their orbits in a magnetic field, in our DFT code (4 atoms): 109 s on 16 vCPUs (AMD EPYC).", "r²SCAN phonons and their Hall coefficient, in our DFT code (4 atoms): 545 s on 32 vCPUs (AMD EPYC).", "PBEsol relaxation of the crystal, with a search for lower electronic states, in our DFT code (4 atoms): 62 s on 32 vCPUs (Intel Xeon).", "PBEsol phonons and their Hall coefficient, in our DFT code (4 atoms): 708 s on 32 vCPUs (Intel Xeon).", "RPBE relaxation of the crystal, with a search for lower electronic states, in our DFT code (4 atoms): 52 s on 32 vCPUs (Intel Xeon).", "RPBE phonons and their Hall coefficient, in our DFT code (4 atoms): 608 s on 32 vCPUs (AMD EPYC)."]}